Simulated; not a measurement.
{"formula": "BaTiO3", "space_group": "P6_3/mmc", "property": "point defect", "of": {"defect": "Cl on O's site", "site": ["O", "6h", 0.5179, 0.0358, 0.25]}, "method": {"name": "HSE06 supercell at one k-point, with the atoms held where r²SCAN left them after a search in PBEsol, and corrected for its size", "program": "VASP 6.6.1, with our DFT code for the band gap and the permittivities, and pydefect 0.10.1 for the correction"}, "notes": ["Only the nearest neighbours are listed, so longer bonds may be left out.", "A shallow level's depth isn't the hybrid's own, since the model takes its mass and permittivity from the study in r²SCAN. In such a compound of Ti, HSE06's gap may be too wide as well as too narrow, and the levels' depths err with it.", "The remaining notes are on the crystal's structure and ground state.", "The crystal lies 8 meV per atom above another structure of this formula, a measured one (COD 9016624) in space group R3m.", "A real form can lie above another if it is made at high pressure or temperature. DFT can also misrank two forms, as r²SCAN puts rutile above anatase, and hcp Co above bcc.", "The gap in r²SCAN is typically 20 to 30% too narrow, by our tests."], "caution": "Some of these results are doubtful; see the notes after them.", "structure": {"cell": {"a": 5.727, "c": 13.954}, "sites": [["Ba", "2b", 0, 0, 0.25], ["Ba", "4f", "1/3", "2/3", 0.097], ["Ti", "2a", 0, 0, 0], ["Ti", "4f", "1/3", "2/3", 0.6537], ["O", "6h", 0.5179, 0.0358, 0.25], ["O", "12k", 0.1652, 0.3304, 0.5806]], "relaxed_in": "r²SCAN", "starting_structure": "a measured one from the Crystallography Open Database"}, "values": {"host_band_gap_eV": 3.32, "stable_charges": [1, 0], "further_charges_may_be_stable": true, "transition_levels": [{"charges": "+1/0", "above_valence_band_eV": 3.32, "below_conduction_band_eV": 0.0, "kind": "shallow donor"}]}, "ground_state": {"method": "r²SCAN", "program": "our DFT code", "energy_above_hull_meV_per_atom": 8, "magnetic_order": "none"}, "notes_on_the_results": {"notes": ["The perfect crystal gains by a distortion that a defect or a carrier set off in another calculation, so it is probably unstable at 0 K, and these numbers are for the undistorted form.", "Charges from +1 to −1 were calculated, in a supercell of 90 atoms whose images lie 9.9 Å apart. There, at one mean-value k-point, away from Γ, VASP relaxed ten defect structures with PBEsol, and then, with r²SCAN, the best at each charge that the defect held. A relaxation stops, often at its first step in the second functional, once it is predicted to gain under 4 meV more in the first or 8 meV in the second, and that gain is counted. One that runs out of steps may have up to 50 meV left. The size correction (after Kumagai and Oba) uses a static permittivity taken as 121 to over 200 by axis. In our DFT code's perturbation theory with r²SCAN a polar vibration is imaginary, at 123i cm⁻¹, so the crystal has no static permittivity of its own, and that vibration is taken as real and very soft. Of two sites it is on the one that is lowest at a charge of +1, by 0.55 eV in PBEsol. Its other charges were started only there, and on another site its levels may differ.", "VASP then ran HSE06 on two of the defect's structures and on the perfect cell, with the atoms held. Those are the states that were stable in r²SCAN or might become so, and the hybrid hasn't tested any other charge. The valence-band top is the perfect cell's highest level, moved by r²SCAN's step from its k-point to the true top, and the gap of 3.3 eV is HSE06's by our DFT code.", "As the Fermi level rises through the gap, the defect's charge goes from +1 to 0. (+1/0) is shallow: no deeper state of its electron was found, and a hydrogen-like model with a calculated band mass of 0.73 free-electron masses binds it by under 0.01 eV. No negative state was found to be stable in the gap (but no starting structure put a second electron into the first one's distortion).", "Counting from the valence-band top, the study from r²SCAN's energies, in the same gap, has (+1/0) at 3.24 eV. That study's energy at a charge of 0 isn't plain r²SCAN's, whose self-interaction tends to spread a carrier. The trapped electron's energy is taken from its orbital, as calculated in the same structure without that carrier. Not all of that study's levels are settled.", "At a charge of +1, it has 2 Ti at 2.49 Å, 4 Ba at 2.80 to 3.01 Å and 8 O at 2.83 to 3.00 Å, where O had 2 Ti at 2.00 Å, 6 O at 2.56 to 2.84 Å and 4 Ba at 2.81 to 2.87 Å, and lies 0.4 Å off the site.", "In HSE06 some of the charge is in a band at a charge of 0, so that state is left out.", "At a charge of −1 the extra electrons spread widely from each of the search's usual starting structures that settled in PBEsol, whose conduction band lies too low. So three distorted starting structures were relaxed again at a k-point where that band lies 0.19 eV higher. None gave a settled structure with those electrons localised in the gap. A DX centre isn't ruled out.", "These further numbers aren't settled. A state at a charge of 0 isn't counted, since some of the charge is in a band. If it is counted, then by HSE06's own states, at +1 and 0, (+1/0) lies 0.04 eV below the conduction-band bottom. The energy of so spread an electron depends on the cell. At its one k-point, the perfect crystal's lowest empty level lies 0.15 eV above the conduction-band bottom, and the electron gains up to 0.11 eV by exchange with itself."], "on_the_method": {"known_error": "Twenty donors' levels were 0.13 eV from measured ones on average, but the eight deeper than 0.1 eV were 0.3 off and the worst 1.2."}}, "run_times": {"this_property": ["Our DFT code, r²SCAN single point (30 atoms, 32 k-points): 21 s on 4 vCPUs (Intel Xeon Platinum 8488C).", "Our DFT code, HSE06 single point (30 atoms, 32 k-points): 66 s on 16 vCPUs (AMD EPYC).", "Our DFT code, r²SCAN single point with band energies (30 atoms, 75 k-points, bands at 4 k-points): 23 s on 4 vCPUs (Intel Xeon 6975P-C).", "Our DFT code, r²SCAN DFPT Γ-point phonons, permittivity and Born charges with their ground state (30 atoms, 50 k-points, further k-points of its own for the field's response): 1.8 min on 16 vCPUs (AMD EPYC).", "pydefect, finite-size charge corrections, 13 runs: 2 to 5 s each on 4 vCPUs, summing to 34 s.", "Its runs, timed or not, include those on the perfect crystal, and the semilocal search for the defect's structures."]}}